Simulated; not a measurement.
{"formula": "SrMn(CO3)2", "space_group": "R-3", "property": "infrared spectrum", "method": {"name": "r²SCAN+U (U = 1.7 eV on Mn), from the harmonic vibrations at Γ and the Born charges, with those charges from Berry phases, and with the electronic permittivity in HSE06", "program": "dft", "known_error": "In our tests of r²SCAN on 200 measured infrared and Raman lines of 41 crystals, half of the frequencies were within 1.6% and nine in ten within 7%, soft ones worst, but no intensity was compared with a measurement; none of those tests was on a magnet."}, "notes": ["In our tests HSE06's electronic permittivity was 5% below the measured one in MnO, and 7 to 25% below PBEsol+U's in four oxides.", "By symmetry, the optical modes are 4Ag + 4Eg, seen in Raman spectra alone; and 5Au + 5Eu, seen in infrared spectra alone.", "Only a few kinds of bond are examined in naming a mode's motion, so it may also stretch others.", "The magnetic order has less symmetry than the atoms, and the modes are averaged over its domains, so any splitting that it causes is left out.", "The lines are at their harmonic, transverse frequencies. Stability away from Γ wasn't calculated. Intensities are areas, averaged over directions and for a mole of the formula as it's written. A relative one has the largest as 100, and is null where symmetry forbids the line. Brackets give the direction of the field that is absorbed. Only the main shares of the kinetic energy are given.", "The remaining notes are on the crystal's structure and ground state.", "In our tests on oxides of divalent Mn or Ni, the gap in r²SCAN with a U was mostly too narrow, by up to 1.8 eV.", "r²SCAN+U can choose the wrong magnetic order, or give one to a crystal that really has none."], "values": {"infrared_active_lines": 10, "strongest_line_cm-1": 1410, "its_intensity_km_per_mol": 6147, "total_intensity_km_per_mol": 7638, "highest_polar_longitudinal_frequency_cm-1": 1561, "lines": [{"frequency_cm-1": 65, "symmetry": "Au (∥ c)", "relative_intensity": 2, "raman_active": false, "kinetic_energy": "O 71%, Sr 23%"}, {"frequency_cm-1": 94, "symmetry": "Eu (⊥ c)", "relative_intensity": 2, "raman_active": false, "kinetic_energy": "O 51%, Sr 38%"}, {"frequency_cm-1": 144, "symmetry": "Eg", "relative_intensity": null, "raman_active": true, "kinetic_energy": "O 86%", "motion": "shifts CO₃ groups"}, {"frequency_cm-1": 162, "symmetry": "Ag", "relative_intensity": null, "raman_active": true, "kinetic_energy": "O 93%", "motion": "turns CO₃ groups"}, {"frequency_cm-1": 176, "symmetry": "Eu (⊥ c)", "relative_intensity": 3, "raman_active": false, "kinetic_energy": "Mn 46%, O 31%, Sr 22%"}, {"frequency_cm-1": 218, "symmetry": "Au (∥ c)", "relative_intensity": 0, "raman_active": false, "kinetic_energy": "Mn 46%, Sr 40%"}, {"frequency_cm-1": 270, "symmetry": "Eu (⊥ c)", "relative_intensity": 10, "raman_active": false, "kinetic_energy": "O 64%, Mn 24%", "motion": "stretches Mn–O"}, {"frequency_cm-1": 271, "symmetry": "Eg", "relative_intensity": null, "raman_active": true, "kinetic_energy": "O 96%", "motion": "turns CO₃ groups"}, {"frequency_cm-1": 281, "symmetry": "Au (∥ c)", "relative_intensity": 4, "raman_active": false, "kinetic_energy": "O 58%, Mn 31%", "motion": "stretches Mn–O"}, {"frequency_cm-1": 328, "symmetry": "Ag", "relative_intensity": null, "raman_active": true, "kinetic_energy": "O 83%, C 17%", "motion": "shifts CO₃ groups"}, {"frequency_cm-1": 705, "symmetry": "Eg", "relative_intensity": null, "raman_active": true, "kinetic_energy": "O 93%", "motion": "bends CO₃ groups"}, {"frequency_cm-1": 706, "symmetry": "Eu (⊥ c)", "relative_intensity": 0, "raman_active": false, "kinetic_energy": "O 92%", "motion": "bends CO₃ groups"}, {"frequency_cm-1": 852, "symmetry": "Au (∥ c)", "relative_intensity": 2, "raman_active": false, "kinetic_energy": "C 79%, O 21%", "motion": "bends CO₃ groups"}, {"frequency_cm-1": 858, "symmetry": "Ag", "relative_intensity": null, "raman_active": true, "kinetic_energy": "C 76%, O 24%", "motion": "bends CO₃ groups"}, {"frequency_cm-1": 1093, "symmetry": "Au (∥ c)", "relative_intensity": 0, "raman_active": false, "kinetic_energy": "O 100%", "motion": "stretches C–O symmetrically"}, {"frequency_cm-1": 1094, "symmetry": "Ag", "relative_intensity": null, "raman_active": true, "kinetic_energy": "O 100%", "motion": "stretches C–O symmetrically"}, {"frequency_cm-1": 1410, "symmetry": "Eu (⊥ c)", "relative_intensity": 100, "raman_active": false, "kinetic_energy": "C 74%, O 26%", "motion": "stretches C–O antisymmetrically"}, {"frequency_cm-1": 1430, "symmetry": "Eg", "relative_intensity": null, "raman_active": true, "kinetic_energy": "C 74%, O 26%", "motion": "stretches C–O antisymmetrically"}]}, "structure": {"cell": {"a": 4.991, "c": 16.884}, "sites": [["Sr", "3a", 0, 0, 0], ["Mn", "3b", 0, 0, 0.5], ["C", "6c", 0, 0, 0.2423], ["O", "18f", 0.0448, 0.2771, 0.2436]], "relaxed_in": "r²SCAN+U (U = 1.7 eV on Mn)", "starting_structure": "a calculated one from the Alexandria database"}, "ground_state": {"method": "r²SCAN+U", "program": "dft", "energy_above_hull_meV_per_atom": 19, "magnetic_order": "antiferromagnetic"}, "notes_on_the_results": {"notes": ["The Born charges, as means over directions and each element's atoms, are 2.53 for Sr, 2.48 for Mn, 2.29 for C and −1.60 for O. A line's dipole needn't follow from the mean Born charges, since their principal values run from 0.24 to 3.32 for C and from −2.67 to −0.79 for O."]}, "run_times": {"this_property": ["r²SCAN+U finite-difference Γ-point phonons with their ground state (20 atoms, 40 k-points, spin-polarised): 3.2 min on 16 vCPUs (AMD EPYC).", "r²SCAN+U single point with Berry-phase polarisation, 31 runs (20 atoms, 60 k-points, spin-polarised): 9 to 21 s each on 16 vCPUs (AMD EPYC), summing to 8.4 min.", "HSE06 single point (20 atoms, 18 k-points, spin-polarised): 35 s on 16 vCPUs (AMD EPYC).", "HSE06 DFPT permittivity and Born charges with their ground state (20 atoms, 18 k-points, further k-points of its own for the field's response, spin-polarised): 2.8 min on 32 vCPUs (AMD EPYC).", "Together these used 4.7 vCPU-hours."]}}